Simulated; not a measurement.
{"formula": "AgZn2AlSe4", "space_group": "I-42m", "property": "vacancy", "of": {"defect": "Ag vacancy", "charge": 0}, "method": {"name": "r²SCAN supercell, relaxed in a fixed cell", "program": "dft", "known_error": "In 25 pure metals the vacancy's energy was 0.3 eV from the measured one on average and up to 1.1 eV off, and five vacancies other than O's in compounds with a gap were 0.2 to 1.1 eV too low; no alloy or metallic compound was checked, and of magnetic compounds only two oxides, whose O vacancies were 0.3 and 0.9 eV too high."}, "notes": ["It is in a supercell of 64 atoms that repeats every 11.6 Å.", "In the compound the chemical potential of Ag is at most its element's, and wherever it is lower, the vacancy costs less by as much.", "This functional tends to spread holes that may really be localised, with a distortion and a deep level, and no starting structure was made to localise a single one.", "Only the neutral defect was calculated, though in a crystal with a gap a charged one may cost less.", "The remaining notes are on the crystal's structure and ground state.", "r²SCAN puts Cu's and Ag's filled d levels too high, so such a compound's gap is typically 0.6 to 1.1 eV too narrow, and can close."], "caution": "Some of these results are doubtful; see the notes after them.", "values": {"formation_energy_with_its_atom_put_in_its_element_eV": 1.03, "the_same_with_no_atom_moved_eV": 1.35, "element_as": "fcc Ag (space group Fm-3m)", "change_of_net_moment_muB": null}, "structure": {"cell": {"a": 5.813, "c": 11.202}, "sites": [["Ag", "2a", 0, 0, 0], ["Zn", "4d", 0, 0.5, 0.25], ["Al", "2b", 0, 0, 0.5], ["Se", "8i", 0.2328, 0.2328, 0.3714]], "relaxed_in": "r²SCAN", "starting_structure": "a calculated one, made by putting other elements into a structure from the Materials Project or the Crystallography Open Database and relaxing it with the learned potential PET-OMat"}, "ground_state": {"method": "r²SCAN", "program": "dft", "energy_above_hull_meV_per_atom": 10, "magnetic_order": "none"}, "notes_on_the_results": {"notes": ["Relaxing moves the nearest atoms: 4 Se by 0.20 Å inwards.", "It has no moment in this cell, where both spins share an odd number of electrons equally, though a lone vacancy would have at least one unpaired. The crystal's gap in r²SCAN is 1.66 eV, and the vacancy leaves 1.0 holes in the valence band or near it. Electrons or holes crowd the band of so small a cell, and an estimate of that, 0.11 eV, has been taken off the energy. Even so, the vacancy's energy can lie 0.5 eV from a lone one's.", "A learned potential (PET-OMat) gave DFT its first guess, and found no other low minimum by pushing the atoms around this vacancy."]}, "run_times": {"this_property": ["The learned potential PET-OMat, relaxations of a supercell with a vacancy (63 atoms, 1 defect position): 29 s on 16 vCPUs (AMD EPYC).", "r²SCAN relaxation in a fixed cell, 2 runs (9 k-points, 4 steps): 26 s (64 atoms) and 34 s (63 atoms) on 16 vCPUs (AMD EPYC).", "r²SCAN single point, 4 runs (63 atoms): from 21 s to 38 s (both of those: 9 k-points, spin-polarised) on 16 vCPUs (AMD EPYC), summing to 1.8 min.", "r²SCAN single point, 2 runs (8 atoms): 8 s (72 k-points) and 9 s (128 k-points) on 4 vCPUs (Intel Xeon).", "Together these used 53 vCPU-minutes.", "Its runs, timed or not, include those on the perfect crystal, but not any shared ones behind its element's energy."]}}